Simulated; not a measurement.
{"formula": "La4AgAl3", "space_group": "P4/mmm", "property": "relaxed structure and formation energy", "method": {"name": "r²SCAN", "program": "dft", "known_error": "On alloys and other crystals with few anions or none in our tests, it missed measured formation enthalpies by 0.05 eV per atom and volumes by 1.5% on average. Its competing phases and elements may have used any of our builds. Put on one zero, their energies agreed within 0.13 meV per atom in nine of ten, but about one magnetic run in fifty ended in another state."}, "notes": ["The hull is built from a list of measured and predicted phases of these elements, in the same method. Most of those were relaxed by a learned potential and then loosely by DFT, which in a few left the potential's cell as it was.", "In our tests the cohesive energies of 22 transition metals missed by 0.4 eV per atom on average, and a compound carries its elements' errors in proportion.", "The states at the Fermi level are averaged over about 0.1 eV.", "A label such as La1 counts that element's sites, in the structure's order.", "The formation energy is relative to double hcp La, fcc Ag and fcc Al.", "Our list of phases has no other structure of this formula, so none was compared."], "values": {"formation_energy_eV_per_atom": -0.352, "energy_above_hull_meV_per_atom": 65, "cohesive_energy_eV_per_atom": 4.02, "band_gap_eV": 0.0, "states_at_fermi_level_per_eV_per_atom": 0.55, "unenhanced_sommerfeld_coefficient_mJ_per_K2_per_mol_of_atoms": 1.31, "density_g_per_cm3": 5.59, "volume_Å3_per_atom": 27.65, "magnetic_order": "none", "dimensions_of_bonding": 3, "is_polar": false, "nearest_neighbours_Å": {"La–Al": 3.25, "La–Ag": 3.34}, "neighbours": {"La1": "4 Al at 3.25 Å, 4 Ag at 3.34 Å and 5 La (4 at 3.71 and 1 at 3.97 Å)", "La2": "8 Al (4 at 3.30 and 4 at 3.33 Å) and 6 La (4 at 3.71, 1 at 3.97 and 1 at 4.00 Å)", "Ag": "8 La at 3.34 Å and 4 Ag at 3.71 Å", "Al1": "8 La at 3.30 Å", "Al2": "8 La (4 at 3.25 and 4 at 3.33 Å)"}, "shortest_distances_of_other_pairs_Å": {"Al–Al": 3.71, "Ag–Al": 3.98}, "lowest_mixture_of_other_formulas": [{"formula": "LaAl", "space_group": "Cmcm", "share_of_atoms": 0.75, "formation_energy_eV_per_atom": -0.466, "structure_is_from": "the Materials Project"}, {"formula": "LaAg", "space_group": "Pnma", "share_of_atoms": 0.25, "formation_energy_eV_per_atom": -0.268, "structure_is_by_analogy": true}], "energy_above_that_mixture_meV_per_atom": 65}, "structure": {"cell": {"a": 3.711, "c": 16.064}, "sites": [["La", "2g", 0, 0, 0.1281], ["La", "2g", 0, 0, 0.3754], ["Ag", "1c", 0.5, 0.5, 0], ["Al", "1d", 0.5, 0.5, 0.5], ["Al", "2h", 0.5, 0.5, 0.2477]], "relaxed_in": "r²SCAN", "before_relaxation": {"source": "a calculated one from the Alexandria database", "space_group": "P4/mmm", "cell": {"a": 3.77, "c": 15.512}, "sites": [["La", "2g", 0, 0, 0.1313], ["La", "2g", 0, 0, 0.3772], ["Ag", "1c", 0.5, 0.5, 0], ["Al", "1d", 0.5, 0.5, 0.5], ["Al", "2h", 0.5, 0.5, 0.2518]]}}, "notes_on_the_results": {"notes": ["DFT reaches this structure both by itself and after a learned potential has taken the relaxation's first steps. No distortion of lower symmetry was looked for, except any that an order of spins or orbitals brings, so the crystal may be unstable against one.", "No lower state came from starting with parallel spins."]}, "run_times": {"relaxation_and_ground_state": ["The learned potential PET-MAD, first guess at the structure, which DFT may not use (8 atoms): 15 s on 4 vCPUs (AMD EPYC).", "r²SCAN single point, 6 runs (8 atoms): from 9 s (196 k-points, light settings) to 18 s (196 k-points, spin-polarised, light settings) on 4 vCPUs (AMD EPYC), summing to 92 s.", "r²SCAN relaxation (8 atoms, 256 k-points, 9 steps): 9 s on 16 vCPUs (AMD EPYC).", "r²SCAN relaxation, 3 runs (8 atoms): from 12 s (64 k-points, 3 steps) to 27 s (196 k-points, 6 steps) on 4 vCPUs (AMD EPYC), summing to 60 s.", "r²SCAN single point with band energies (8 atoms, 256 k-points, bands at 124 k-points): 11 s on 16 vCPUs (AMD EPYC).", "Together these used 16 vCPU-minutes."]}}